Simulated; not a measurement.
{"title": "Diffusion of Pd through θ-TaN, by N vacancies", "series": ["Guests in θ-TaN, on the N site", "Pd in conducting nitrides, on a non-metal's site"], "method": "Plane-wave PAW DFT in our DFT code, in a neutral periodic cell of the ideal crystal, of fixed size, at 0 K, with no zero-point energy or spin–orbit coupling. The learned potential PET-OMat-S 1.0 proposed starting structures, and gives none of the values. r²SCAN relaxed them with quicker settings: a 2×2×2 k-mesh, a smearing of 0.2 eV, coarser grids, larger cores for a host's late metals, and plane waves that fade out around 390 eV. r²SCAN's energies are single points at those structures, on a 6×6×6 mesh (interpolated from a coarser one) with that cutoff at 510 eV and a search for lower electronic and magnetic states, and are extrapolated from a smearing of 0.1 eV to none. PBEsol, RPBE and optB86b-vdW gave single points on the coarse mesh, with spin only where r²SCAN has moments and with those structures stretched to each one's own lattice, and take r²SCAN's correction for the mesh. Tantalum has 13 valence electrons.", "search": "The potential found 8 forms and tried 48 paths between them. r²SCAN then made 8 relaxations, screened the saddles that could matter by single points, and made 4 climbing-image elastic bands, from bent starts. No saddle's vibrations were calculated. The search allows one vacancy, within 5.2 Å of the guest, and at most one host atom on a wrong site, so it leaves out clusters of vacancies. This is diffusion through the perfect lattice, while in a real film grain boundaries are often much faster.", "definitions": "The migration barrier is the highest saddle of the lowest path found on which the guest can travel without end, over the defect's lowest form. The pair has to travel as a whole, so the vacancy must also get round the guest, or leave it and come back. A binding energy is positive where the two attract. The activation energies are the highest saddle over the lone guest on its site, with and without the cost of making the vacancy, and hold at low temperature while few guests are paired. But where a vacancy costs less than the binding energy, most guests on these sites are paired in equilibrium, so the one with equilibrium vacancies counts from the pair, and equals the migration barrier. Clusters aren't allowed for. A guest that prefers another sort of site has to pay that difference too. A removed host atom goes to a reservoir at either of two limits. Each is where the host meets that pure element (body-centred cubic Ta; N₂ gas) or, if that comes first, where the other element's vacancies cost nothing. Each method has its own limits, which are named as in r²SCAN. These are outer bounds, which ignore antisites, the host's other compounds and any that the guest would form. A relaxation volume is by how much the defect would swell the crystal at a fixed shape (which the bulk modulus also assumes), and directions are on the conventional cell's three axes.", "known_errors": "Against measurements, the main method's activation energies with equilibrium vacancies, taken at a pure element's chemical potential or midway between the two and not at these records' narrower limits, were 51% off on average (2.25 eV, and at worst 101% too high, for Mo in MoSi₂) for 10 cases in TiC, ZrC, NbC, NiAl, MoSi₂, TiSi₂, CoSi₂ and TiN, and 9 were too high. That misses our mark for the values. The other functionals erred alike. The cell's size and the search's limits explain a part. The rest, which wasn't tested, is probably that real samples are off stoichiometry, and diffuse by clusters of defects or along boundaries. So diffusion in a real film may be many decades faster. The barrier wasn't checked apart from the other terms. In tests, a final mesh 1.6 times as dense moved 9 barriers by 0.01 eV on average (0.4% of their size, and 0.03 eV at most), and 21 vacancies' formation energies by 0.03 eV on average (1.4% of their size, and 0.13 eV at most). Cells of twice the size moved 14 barriers by 0.09 eV on average (3.0% of their size, and 0.39 eV at most), and 12 vacancies' formation energies by 0.07 eV on average (2.3% of their size, and 0.29 eV at most). VASP in our DFT code's place moved 7 barriers by 0.01 eV on average (0.3% of their size, and 0.02 eV at most), and 4 vacancies' formation energies by 0.01 eV on average (0.3% of their size, and 0.02 eV at most). The search can miss a lower path or form. Of 53 routes that a test searched again, twice as hard and with other potentials, 4 ended with a saddle or a resting form over 0.1 eV lower, and 2 with one that much higher, by up to 23% of the barrier. Binding energies are less sure in proportion. The denser mesh moved 7 of them by 0.03 eV on average (9% of their size, and 0.06 eV at most), and the larger cells moved 10 by 0.04 eV (10%, and 0.14 eV at most).", "doubts": ["Some of these results are doubtful; see the notes after them."], "host": {"name": "θ-TaN", "structure": "WC type", "space_group": "P-6m2 (187)", "r²SCAN lattice constants, Å": [2.936, 2.936, 2.885], "r²SCAN bulk modulus, GPa": 357, "supercell": "128 sites, at least 11.54 Å from their images", "formation energy, eV per atom": {"r²SCAN": -1.33, "PBEsol": -1.33, "RPBE": -0.94, "optB86b-vdW": -1.33}, "r²SCAN mean Bader charges, e": {"Ta": 1.66, "N": -1.66}, "r²SCAN chemical potentials, in eV from the pure elements'": {"Ta-rich": {"Ta": 0.0, "N": -2.65}, "N-rich": {"Ta": -2.65, "N": 0.0}}}, "values": {"migration barrier, eV": {"r²SCAN": 4.07, "PBEsol": 3.59, "RPBE": 3.59, "optB86b-vdW": 3.68}, "vacancy's formation energy, eV": {"against pure N": {"r²SCAN": 5.17, "PBEsol": 5.04, "RPBE": 4.18, "optB86b-vdW": 5.05}, "Ta-rich": {"r²SCAN": 2.52, "PBEsol": 2.37, "RPBE": 2.29, "optB86b-vdW": 2.38}, "N-rich": {"r²SCAN": 5.17, "PBEsol": 5.04, "RPBE": 4.18, "optB86b-vdW": 5.05}}, "activation energy with equilibrium vacancies, eV": {"Ta-rich": {"r²SCAN": 5.65, "PBEsol": 5.11, "RPBE": 4.96, "optB86b-vdW": 5.18}, "N-rich": {"r²SCAN": 8.3, "PBEsol": 7.78, "RPBE": 6.85, "optB86b-vdW": 7.85}}, "binding energy of the lowest pair, eV": {"r²SCAN": 0.94, "PBEsol": 0.86, "RPBE": 0.92, "optB86b-vdW": 0.89}, "activation energy at a fixed concentration of vacancies, eV": {"r²SCAN": 3.13, "PBEsol": 2.73, "RPBE": 2.67, "optB86b-vdW": 2.8}, "r²SCAN binding energy of a pair 5.09 Å apart, partly with the quicker settings, eV": 0.17, "the path's highest hop that moves the guest": {"in which": "the guest moves 2.62 Å", "its top over the lowest pair, eV": {"r²SCAN": 1.01, "PBEsol": 1.07, "RPBE": 0.98, "optB86b-vdW": 1.1}}, "directions": "That barrier is for travel within the (0 0 1) plane or any equivalent. A vacancy that goes further than 5.2 Å from the guest wasn't tried, and might open more directions at that barrier.", "migration barrier in all three dimensions (an upper bound), eV": {"r²SCAN": 4.7, "PBEsol": 4.64, "RPBE": 4.2, "optB86b-vdW": 4.59}, "agreement": "r²SCAN, PBEsol, RPBE and optB86b-vdW put the migration barrier from 3.59 to 4.07 eV, a spread of 12% of r²SCAN's value."}, "rates": {"about": "Each is log₁₀ of a rate in s⁻¹, as ν exp(−E/kT) with that functional's energy. ν is 12 THz, the frequency in a sine-shaped well of the limiting hop's r²SCAN height, length and mass. That leaves out the entropy and the number of equivalent hops, which can add two or more decades, and an error of 0.1 eV is 0.75 decades at 400 °C.", "one pair's passages over the highest saddle": {"100 °C": {"r²SCAN": -41.8, "PBEsol": -35.4, "RPBE": -35.4, "optB86b-vdW": -36.7}, "400 °C": {"r²SCAN": -17.4, "PBEsol": -13.8, "RPBE": -13.8, "optB86b-vdW": -14.5}, "800 °C": {"r²SCAN": -6.0, "PBEsol": -3.8, "RPBE": -3.8, "optB86b-vdW": -4.2}}}, "the lowest form, in r²SCAN": {"form": "The guest is on a site of N, 0.58 Å from its centre. Empty or shared sites: Ta (1.7 Å from the guest), N (3.6 Å from the guest). An atom of Ta (2.4 Å from the guest) lies off the sites, 2.15 Å from an atom of N.", "guest's nearest atoms' distances, Å": {"Ta": [2.37, 2.37, 2.42, 2.43, 2.64, 2.71], "N": [2.62, 2.71, 2.74, 2.93]}, "guest's Bader charge, e": -0.97, "guest's Bader volume, Å³": 15.6, "guest's moment, μB": 0.0, "relaxation volume, Å³": 14.6, "atoms around the guest (x y z from it, Å)": "Ta 0.10 -1.40 1.91; Ta -1.47 1.43 -1.18; Ta 0.50 -1.71 -1.64; Ta 1.63 1.37 -1.17; N -1.40 -2.17 0.44; Ta -1.41 1.30 1.82; Ta 1.57 1.28 1.80; N 0.09 0.51 -2.66; N 1.60 -2.18 0.39; N -2.87 0.46 0.36; N 3.05 0.47 0.37; Ta -2.80 -1.25 -1.07; N 0.08 0.43 3.25; N -1.40 2.99 0.35; N 1.58 2.98 0.34; Ta 3.09 -1.23 -1.05"}, "the highest saddle, in r²SCAN": {"on a hop in which": "an atom of N moves 3.11 Å", "that atom's nearest atoms' distances, Å": {"Ta": [2.06, 2.1, 2.19, 2.24, 2.64], "Pd": [2.06]}, "guest's nearest atoms' distances, Å": {"N": [2.06], "Ta": [2.35, 2.36, 2.4, 2.4, 2.45, 2.46]}, "guest's Bader charge, e": -0.9, "guest's Bader volume, Å³": 14.0, "guest's moment, μB": 0.04, "relaxation volume, Å³": 17.6, "atoms around the guest (x y z from it, Å)": "N 1.55 -1.37 0.03; Ta -1.63 0.80 1.49; Ta -1.62 0.81 -1.52; Ta 1.68 0.83 1.50; Ta 1.64 0.83 -1.55; Ta 0.02 -1.94 -1.50; Ta 0.01 -1.96 1.47; N 1.53 2.47 -0.02; N 0.01 -0.13 2.92; N -1.54 2.48 -0.02; N 0.01 -0.12 -2.95; N -3.02 -0.08 -0.01; N -1.47 -2.70 -0.01"}, "path": {"about": "Energies here are r²SCAN's with the quicker settings, over form A, which is the lowest with the final ones. These hops can be repeated without end, and each round advances the guest by 2.54 Å along [1 2 0] on average.", "forms": {"A": {"energy, eV": 0.0, "form": "The guest is on a site of N, 0.58 Å from its centre. Empty or shared sites: Ta (1.7 Å from the guest), N (3.6 Å from the guest). An atom of Ta (2.4 Å from the guest) lies off the sites, 2.15 Å from an atom of N."}, "B": {"energy, eV": 0.08, "form": "The guest is on a site of N, 0.17 Å from its centre. Empty site: N (2.8 Å from the guest)."}}, "hops": [{"from": "B", "to": "B", "in which": "an atom of N moves 3.11 Å", "top, eV": 3.99}, {"from": "B", "to": "B", "in which": "an atom of N moves 2.95 Å", "top, eV": 3.1}, {"from": "B", "to": "B", "in which": "the guest moves 2.62 Å", "top, eV": 0.96}]}, "notes_on_the_results": {"doubts": ["The host's atoms are arranged otherwise in the lowest pair than round the lone vacancy. The other methods take r²SCAN's choice for each, which may itself make their binding energies differ."]}, "run_times": ["r²SCAN relaxation of the perfect supercell, in our DFT code (128 atoms): 56 s on 16 vCPUs (AMD EPYC).", "r²SCAN single points at the full cutoff, on the fine mesh with a search for lower electronic states, and on the coarse mesh, in our DFT code, 7 runs (127 to 128 atoms): 532 to 4,728 s each on 16 vCPUs (AMD EPYC, Intel Xeon).", "single points in PBEsol, RPBE, optB86b-vdW, in our DFT code, 4 runs (127 to 128 atoms): 117 to 5,429 s each on 8 vCPUs (AMD EPYC, Intel Xeon).", "relaxations of a reference crystal or molecule in each functional, in our DFT code, 8 runs (1 to 2 atoms): 5 to 23 s each on 8 vCPUs (AMD EPYC, Intel Xeon).", "a search for forms and paths with the learned potential PET-OMat-S 1.0, which only proposes structures (127 atoms): 804 s on 8 vCPUs (AMD EPYC).", "a stretch of the search for the lowest path, which is many r²SCAN relaxations and elastic bands, in our DFT code (127 atoms): 2,409 s on 16 vCPUs (Intel Xeon).", "r²SCAN single points at the full cutoff, on the fine mesh with a search for lower electronic states, and on the coarse mesh, in our DFT code (127 atoms): 1,202 s on 32 vCPUs (AMD EPYC).", "a search for single sites' forms with the learned potential PET-OMat-S 1.0, which only proposes structures, 2 runs (127 to 128 atoms): 57 to 379 s each on 4 vCPUs (AMD EPYC, Intel Xeon).", "r²SCAN relaxations of one site, in our DFT code, 2 runs (127 to 128 atoms): 54 to 443 s each on 8 vCPUs (AMD EPYC, Intel Xeon)."]}